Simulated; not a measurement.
{"formula": "Cs2InV2F7", "space_group": "I4/mmm", "property": "magnetic ground state among collinear orders", "method": {"name": "r²SCAN+U (U = 1 eV on V)", "program": "dft", "known_error": "On oxides and halides with a U in our tests, it told rightly whether a magnet has a net moment or is an antiferromagnet in 158 of 184, missed measured ordered moments by 0.3 μB on average, and gave an order to 10 of 11 that really have none. Its competing phases and elements may have used any of our builds. Put on one zero, their energies agreed within 0.13 meV per atom in nine of ten, but about one magnetic run in fifty ended in another state."}, "notes": ["The moments are spins alone, and a site's is that within a sphere whose radius is about 0.4 of its atom's shortest bond.", "In our tests on five chlorides and bromides, the gap in r²SCAN with a U was up to 1.5 eV too narrow. We have tested no fluoride, whose gap may be several eV too narrow."], "caution": "Some of these results are doubtful; see the notes after them.", "values": {"magnetic_order": "antiferromagnetic", "kind_of_order_is_decided_in_this_method": true, "net_moment_μB_per_formula_unit": 0.0, "site_moments_μB": {"V": [2.27, -2.27]}, "list_of_orders": [{"order": "the ground state's order (spins opposed in all of the V–V pairs at 4.19 Å, all at 4.23 Å and half at 7.99 Å)", "energy_meV_per_magnetic_atom": -23}, {"order": "spins opposed in none of the V–V pairs at 4.19 Å, all at 4.23 Å and half at 7.99 Å", "energy_meV_per_magnetic_atom": -17.9}, {"order": "spins opposed in all of the V–V pairs at 4.19 Å, half at 4.23 Å and half at 7.99 Å", "energy_meV_per_magnetic_atom": -14.1}, {"order": "spins opposed in none of the V–V pairs at 4.19 Å, half at 4.23 Å and half at 7.99 Å", "energy_meV_per_magnetic_atom": -8.9}, {"order": "parallel spins", "energy_meV_per_magnetic_atom": 0}]}, "structure": {"cell": {"a": 4.234, "c": 23.192}, "sites": [["Cs", "4e", 0, 0, 0.1855], ["In", "2a", 0, 0, 0], ["V", "4e", 0, 0, 0.4098], ["F", "2b", 0, 0, 0.5], ["F", "4e", 0, 0, 0.32], ["F", "8g", 0, 0.5, 0.0905]], "relaxed_in": "r²SCAN+U (U = 1 eV on V)", "starting_structure": "a calculated one from the Alexandria database"}, "ground_state": {"method": "r²SCAN+U", "program": "dft", "energy_above_hull_meV_per_atom": 96}, "notes_on_the_results": {"notes": ["By their coarse meshes of k-points, the list's energies can be several meV off.", "Spins are opposed in all of the V–V pairs at 4.19 Å and in all at 4.23 Å. The pairs that F bridges at over 140° are V–F–V at 4.19 Å (180°) and 4.23 Å (180°), all opposed.", "This is the lowest state found from nine collinear starts. The list's distances and energies, per V, are from rougher runs with fewer k-points, on the structure relaxed from parallel spins. With the full k-points, and relaxed only where that promised a gain, this state lies 23 meV per V below parallel spins. Relaxing this order promised next to no gain, so its structure is the one to which the parallel start relaxed. The list leaves out further states, from −5.2 up."]}}